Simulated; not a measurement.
{"formula": "Au4Al", "space_group": "P2_13", "property": "surface energy and work function", "of": {"face": "(1 1 1)", "terminations": ["3 Au, with 3 Au at 0.53 Å and Al at 1.03 Å beneath it as cut", "3 Au, with 3 Au at 0.49 Å and 3 Al at 1.13 Å beneath it as cut"]}, "method": {"name": "r²SCAN on a slab", "program": "dft", "known_error": "In our r²SCAN tests, work functions were 0.2 eV too low on average and up to 0.7 (37 faces of 16 crystals), and five elements' mean surface energies within 21% of measurement; compounds' are untested."}, "notes": ["The surface stress is rough: in our test on one face of a metal, it went from 0.8 to 1.9 N/m with the mesh and the thickness.", "The cut breaks 32.0 Au–Au (2.86 to 2.98 Å) and 17.8 Au–Al (2.60 to 3.09 Å) bonds per nm², for the two new faces together.", "The slab's two sides differ, so its energy and stress are their means, and any pair of numbers is in the order of the terminations.", "The slab is bare and stoichiometric. A learned potential (PET-OMat) chose its cut and starting positions, from which r²SCAN relaxed it, with its middle held. A reconstruction may have been missed, and no other thickness was tried.", "The values leave out spin–orbit coupling.", "The remaining notes are on the crystal's structure and ground state.", "The measured crystal that matches it was made under high pressure, and may be only metastable at normal pressure."], "caution": "Some of these results are doubtful; see the notes after them.", "values": {"mean_surface_energy_J_per_m2": 0.91, "work_function_eV": [5.02, 4.95], "mean_tensile_surface_stress_averaged_over_directions_N_per_m": 1.7, "outer_atoms_move_out_from_slab_middle_A": [{"Au": -0.22}, {"Au": -0.19}]}, "structure": {"cell": {"a": 6.977}, "sites": [["Au", "4a", 0.0666, 0.0666, 0.0666], ["Au", "12b", 0.0346, 0.8628, 0.6984], ["Al", "4a", 0.686, 0.686, 0.686]], "relaxed_in": "r²SCAN", "starting_structure": "a measured one from the Crystallography Open Database", "slab": {"atoms": 60, "thickness_A": 12.1, "surface_cell": {"a": 9.87, "b": 9.87, "gamma": 60.0}}}, "ground_state": {"method": "r²SCAN", "program": "dft", "energy_above_hull_meV_per_atom": 0, "magnetic_order": "none"}, "notes_on_the_results": {"notes": ["Relaxing moves Au atoms by up to 1.3 Å, so the values are of a face that has rearranged, and may no longer end as it was cut.", "Another cut of this face gives 0.98 J/m², as the mean of its two sides."]}, "run_times": {"this_property": ["The learned potential PET-OMat, first guess at the structure, which DFT may not use (20 atoms): 16 s on 4 vCPUs (AMD EPYC).", "The learned potential PET-OMat, screening and relaxations of candidate slabs, 3 runs (at most 112 atoms): from 83 s (1 face) to 3.5 min (7 faces) on 16 vCPUs (AMD EPYC), summing to 6.4 min.", "r²SCAN relaxation in a fixed cell, 5 runs (cell with vacuum): from 70 s (60 atoms, 16 k-points, 5 steps) to 9.8 min (60 atoms, 24 k-points, 12 steps) on 16 vCPUs (AMD EPYC), summing to 20 min.", "r²SCAN single point, 8 runs: from 75 s (20 atoms, 640 k-points) to 3.1 min (60 atoms, 48 k-points, cell with vacuum) on 16 vCPUs (AMD EPYC), summing to 16 min.", "Together these used 11 vCPU-hours.", "These runs were for 5 cuts of its faces together."]}}